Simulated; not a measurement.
{"step": "Rh(cod)(Cp)* → Rh(cod)* + (Cp)*", "covered_by": "CO*, 13 in the cell, or 7.3 a nm²", "abbreviations": {"cod": "1,5-cyclooctadiene, C8H12", "Cp": "cyclopentadienyl, C5H5"}, "face": "Rh(211)", "about": "Part of a network of reactions for the thermal atomic layer deposition of Rh on itself. The slab was cut from the crystal at rev-vdW-DF2's lattice (a = 3.811 Å), and is 8.4 Å thick, with its lowest 50% of atoms held. It has (111) terraces three atoms wide, between (100) steps. In rev-vdW-DF2's tests of this slab with Cl, CO and an adatom, a finer k-mesh than the energies' moved an energy of adsorption by up to 0.02 eV (1.3%), a wider cell (where the site was the same) by 0.006 eV (0.4%), and more held layers by 0.03 eV (1.7%), where the percentages are of those energies' mean size. The clean slab has no moment in rev-vdW-DF2, but r²SCAN+rVV10 has a magnetic state that is 2 meV an atom lower, which isn't used.", "method": "Plane-wave PAW DFT in our DFT code. rev-vdW-DF2 made the structures and vibrations, from starts that learned potentials proposed, and r²SCAN+rVV10, optB88-vdW and RPBE are single points on those structures. optB88-vdW is close kin to rev-vdW-DF2, so their agreement shows little. RPBE has no dispersion, so it binds large fragments too weakly, to the slab and to each other. A star marks what is adsorbed. Energies are electronic, with no zero-point energy unless they say so. PET-MAD ran with D3 dispersion. The slab is Rh120, with its lowest 60 atoms held, in a cell of 1.78 nm² by 27.5 Å, with a dipole correction. Its k-mesh is 2×2 shifted for structures and 2×2 shifted for energies, which are extrapolated from a Gaussian smearing of 0.2 eV. Each energy had a search for lower electronic states. rev-vdW-DF2's also tested for a magnet, and the other methods have spin only where it found one. In a bond or a structure the slab's atoms are marked (s) and the layer's (l), and z is from the slab's highest atom under the layer alone. Atoms count as bonded within 1.22 times the sum of their covalent radii plus 0.1 Å, and hollows of different stacking aren't told apart. Wavenumbers are with the slab held still, so by the reduced mass the stretch of a bond to one of its atoms is too low, by up to about half where that atom is much the lighter. The layer is held still too, so the stretch of a heavy atom's bond to one of its light atoms can be several times too low. The layer's copies are spectators, and whatever the equation names is added to them. Every structure has that same count, which stay whole on the slab but are arranged anew, and its energy is taken against the layer alone, as its own search arranged it, which needn't be the lowest way. What is added can squeeze the spectators into the rest of a small cell, which can cost more than on a wide face at this coverage. Only a metal atom that is added, bare or in a complex, may bond to spectators, and not if one of its ligands is their like. Any other bond to one counts as another species, and so as another step. Whether such a layer would form, or last at a process's temperature, isn't tested here. Each reactant and product is at its lowest found, in a cell of its own with the whole layer. But Rh(cod)(Cp)* was sought by landing the free molecule, so a lower form may lie behind a barrier. A path may pass through such a form, and the values still count from the given one.", "the_layer_alone_in_rev-vdW-DF2": {"copies_by_their_bonds": {"C to 2 Rh": 9, "C to 3 Rh": 4}}, "search": "The learned potential PET-MAD began 32 scans, tried tops in 64 further arrangements of the spectators, and refined the lowest. DFT tried 2 of its lowest paths, and a lower one may exist. Moves between sites, of the spectators too, are taken to be faster than the step.", "known_errors": ["Against 15 barriers of small molecules on Ru, Rh, Ir and NiAl, derived from measurements (three are those of functionals that match molecular beams, one of them RPBE), the mean absolute error was 0.41 eV (46% of the mean size) in rev-vdW-DF2, 0.50 (55%) in r²SCAN+rVV10, 0.35 (39%) in optB88-vdW and 0.16 (18%) in RPBE. On average rev-vdW-DF2 put the 7 from the gas 0.56 eV (77%) too low, the 5 splittings on the surface 0.29 eV (31%) too low and the 3 recombinations 0.28 eV (22%) too high. In rev-vdW-DF2, 29 differences between them of over 0.2 eV (0.87 on average) were 58% off, and 86% had the right sign. So rev-vdW-DF2 missed our pass mark (0.2 eV and 25%, with differences under 50% off and 85% right in sign). RPBE met it. Trends between faces are barely tested. No measured case had a halogen, a precursor or a large ligand, or was on Mo or a silicide.", "In all 26 whole reactions that were checked against tabulated enthalpies (of metal halides, carbonyls and RuO₄), all four methods put the way from the gaseous precursor to the film too far uphill, by a mean 1.6 to 1.9 eV a molecule (47% to 57% of the mean size). Their spread doesn't show this error, and how it's shared among the steps is unknown.", "That check is of clean faces. Among spectators only two values were checked, water's binding among O on Ru and CO's barrier to burning among O on Rh (with 0.44 of a layer, against the measured 0.5), and the mean absolute error was 0.18 eV (20% of the mean size) in rev-vdW-DF2, 0.33 (37%) in r²SCAN+rVV10, 0.18 (21%) in optB88-vdW and 0.27 (30%) in RPBE. These are too few for a pass.", "A lower arrangement may exist. A fragment that is no step's reactant has seldom had such a start.", "Of 161 random states and tops on covered faces, a search twice as long from another seed found one lower by over 0.1 eV for 29 (18%), by 1.12 eV at most, and only a higher one for 25. It found one for 1 of the 2 that had none.", "In 14 random cases with no spin in the narrower cells, VASP's r²SCAN+rVV10 gave the saddles' heights over their two ends within 0.008 eV of this program's on average (1.0% of their mean size), and 0.04 eV at worst."], "outcome": "The top is a saddle that was converged on DFT's forces, with a negative curvature along its mode. DFT relaxations from its two sides gave the structures before and after it. Those could stop at 0.05 eV/Å, so either may be a shelf and no true minimum.", "top_above_the_reactants_eV": {"covered": {"rev-vdW-DF2": 0.24, "r²SCAN+rVV10": 0.18, "optB88-vdW": 0.24, "RPBE": 0.43, "range": "0.25 eV, 92% of their mean size (0.06 eV without RPBE)"}, "clean": {"rev-vdW-DF2": 0.24, "r²SCAN+rVV10": 0.31, "optB88-vdW": 0.18, "RPBE": 0.09}}, "top_above_the_free_molecule_eV": {"covered": {"rev-vdW-DF2": -1.83, "r²SCAN+rVV10": -2.51, "optB88-vdW": -1.81, "RPBE": 2.55, "range": "5.06 eV, 233% of their mean size (0.70 eV without RPBE)", "signs": "differ, but only by RPBE's"}, "clean": {"rev-vdW-DF2": -2.93, "r²SCAN+rVV10": -3.45, "optB88-vdW": -2.89, "RPBE": 0.27}}, "rise_of_the_top_from_the_clean_face_eV": {"rev-vdW-DF2": 1.09, "r²SCAN+rVV10": 0.94, "optB88-vdW": 1.07, "RPBE": 2.27, "range": "1.33 eV, 99% of their mean size (0.15 eV without RPBE)", "signs": "agree"}, "entrance": "PET-MAD pressed the molecule through the layer onto the slab and lifted it off in several ways, and DFT relaxed only the highest point of the lowest one or two, with the height of its centre held and springs that keep its bonds from stretching far, which can raise it. A point whose layer then moved by over 0.8 Å is passed over, so the easiest way in may be lower. It lay 2.1 Å from the slab, and at -0.38 eV against the free molecule in rev-vdW-DF2. So no clear barrier over the gas was seen, but the potential may hide one further in. The layer moved by up to 0.6 Å in that relaxation, so a point further in may lie higher.", "rates": {"about": "By transition-state theory, at kT/h over the highest in free energy of the top and the two sides, with no tunnelling, diffusion or count of equivalent paths. Where two fragments meet, a constant is per site, and is to be multiplied by both coverages. The adsorbate's atoms vibrate harmonically on a rigid slab, with imaginary modes and those under 50 cm⁻¹ raised to that, which understates the entropy of what is loosely bound. They leave out the layer's own vibrations and the entropy of its arrangements. The products apart have no energy here, so no rise to them is counted.", "°C": [200, 300, 400], "forward": {"rev-vdW-DF2_zero_point_change_to_the_top_eV": 0.02, "rev-vdW-DF2_prefactor_over_the_top_at_300_°C_per_s": "2.2e+12", "log10_rate_constant_per_s": {"rev-vdW-DF2": [9.6, 10.1, 10.4], "r²SCAN+rVV10": [10.2, 10.6, 10.9], "optB88-vdW": [9.5, 10.0, 10.4], "RPBE": [7.5, 8.4, 9.0], "range": [2.7, 2.2, 1.9], "range_without_RPBE": [0.7, 0.6, 0.5]}}, "from_the_gas": {"about": "Of an ideal gas that is trapped at every collision, and then either leaves or takes this step, on 15 sites a nm². It assumes a free way to where the path begins, which may be a ready hole in the layer, so the real chance may be orders of magnitude lower.", "collisions_per_site_and_s_at_10_Pa": [4900.0, 4400.0, 4100.0], "log10_chance_per_collision_if_the_way_in_is_free": {"rev-vdW-DF2": [0.0, 0.0, 0.0], "r²SCAN+rVV10": [0.0, 0.0, 0.0], "optB88-vdW": [0.0, 0.0, 0.0], "RPBE": [-34.7, -29.8, -26.3], "range": [34.7, 29.8, 26.3], "range_without_RPBE": [0.0, 0.0, 0.0]}}}, "in_rev-vdW-DF2": {"apart": {"Rh(cod)(Cp)*": "Rh to 3 Rh; C to 1 Rh (×4)"}, "along_the_path": {"before": {"eV_against_the_top_on_the_structures_mesh": -0.05, "parting_Rh1–C28_Å": 2.12, "bonded": "Rh to 2 Rh; C to 1 Rh (×4)"}, "top": {"eV_against_the_top_on_the_structures_mesh": 0.0, "parting_Rh1–C28_Å": 2.31, "bonded": "Rh to 2 Rh; C to 1 Rh (×4)"}, "after": {"eV_against_the_top_on_the_structures_mesh": -0.49, "parting_Rh1–C28_Å": 3.17, "bonded": "Rh to 5 Rh; C to 1 Rh (×5)"}}, "at_the_top": {"bonds_to_the_slab_Å": {"Rh1–Rh(s)": [2.74, 2.77], "C22–Rh(s)": [2.21], "C24–Rh(s)": [2.2], "C26–Rh(s)": [2.13], "C30–Rh(s)": [2.14]}, "own_bonds_Å": {"Rh1–C2": 2.24, "Rh1–C4": 2.19, "C2–C4": 1.41, "C4–C6": 1.51, "C6–C9": 1.55, "Rh1–C12": 2.19, "C9–C12": 1.52, "Rh1–C14": 2.2, "C12–C14": 1.4, "C14–C16": 1.49, "C2–C19": 1.51, "C16–C19": 1.53, "C22–C24": 1.43, "C24–C26": 1.47, "Rh1–C28": 2.31, "C26–C28": 1.47, "C22–C30": 1.47, "C28–C30": 1.47}, "bader_charge_e": 0.53, "bader_charges_e": {"Rh1": 0.29, "C2": -0.07, "C4": -0.06, "C6": 0.04, "C9": 0.03, "C12": -0.07, "C14": -0.07, "C16": 0.05, "C19": 0.05, "C22": -0.08, "C24": -0.08, "C26": -0.1, "C28": -0.09, "C30": -0.1}, "work_function_eV": {"the_layer_alone": 6.81, "with_it": 5.57}, "wavenumbers_cm-1": "61i 69 75 88 97 112 147 154 166 178 219 229 259 299 319 332 347 355 378 419 460 484 548 553 571 649 688 720 739 750 752 788 800 813 821 826 843 860 884 887 910 924 931 944 962 973 976 981 1008 1031 1046 1049 1083 1145 1156 1163 1192 1200 1216 1231 1242 1268 1281 1284 1304 1310 1323 1344 1349 1354 1395 1440 1444 1458 1467 1483 2901 2930 2947 2948 2966 2974 2995 3038 3044 3047 3049 3058 3084 3121 3130 3143 3203", "to_the_nearest_spectators_Å": ["H15–O(l) 1.97", "H3–O(l) 2.24", "H18–C(l) 2.28"], "structure_Å": "Rh1 0.00 0.00 1.35; C2 1.18 1.55 2.46; H3 1.37 2.32 1.71; C4 -0.11 1.44 2.99; H5 -0.86 2.17 2.68; C6 -0.35 0.80 4.34; H7 -1.42 0.86 4.59; H8 0.16 1.41 5.11; C9 0.13 -0.68 4.42; H10 -0.60 -1.28 4.97; H11 1.07 -0.74 5.00; C12 0.38 -1.32 3.06; H13 -0.18 -2.24 2.85; C14 1.58 -1.15 2.36; H15 1.82 -1.91 1.63; C16 2.75 -0.37 2.86; H17 3.24 -0.92 3.69; H18 3.49 -0.36 2.04; C19 2.38 1.06 3.24; H20 3.23 1.73 3.08; H21 2.16 1.13 4.32; C22 -4.33 -0.16 1.31; H23 -5.33 0.26 1.44; C24 -4.05 -1.56 1.30; H25 -4.80 -2.34 1.43; C26 -2.65 -1.76 1.70; H27 -2.37 -2.67 2.24; C28 -2.13 -0.45 2.12; H29 -1.77 -0.38 3.14; C30 -3.12 0.57 1.71; H31 -3.21 1.51 2.25; Rh(s) -2.10 0.93 -0.14; Rh(s) -1.57 -1.73 -0.14; Rh(s) -4.01 -0.83 -0.77; O(l) 1.72 -3.85 1.32; O(l) -0.17 3.94 1.47; C(l) 5.18 1.01 1.38"}}, "notes": ["In RPBE the reactant lies above the free molecule at this structure, so barriers and rates from that state mean little there."], "doubts": ["Some of these results are doubtful; see the notes after them."], "notes_on_the_results": {"doubts": ["Rh(cod)(Cp)* has a ring that lies on the surface, and holds its Rh by only one carbon, so it's well on the way to splitting.", "Rh(cod)(Cp)* on the clean face has a ring that lies on the slab, and holds its Rh by only one carbon, so it's well on the way to splitting."]}, "run_times": ["a search for a fragment's layers with the learned potential PET-MAD (192 atoms): 8,826 s on 16 vCPUs (AMD EPYC).", "anneals by molecular dynamics, and relaxations with a learned potential, and not DFT (146 atoms): 90 s on one shared H100.", "relaxations with a learned potential, and not DFT (146 atoms): 2 s on one shared H100.", "rev-vdW-DF2 relaxation of a slab in our DFT code, 4 runs (146 atoms): 480 to 1,630 s each on 16 vCPUs (AMD EPYC, Intel Xeon).", "rev-vdW-DF2 single point on a slab in our DFT code, with a search for lower electronic states, 4 runs (146 to 177 atoms): 110 to 781 s each on 16 vCPUs (AMD EPYC, Intel Xeon).", "a search for a fragment's poses with the learned potential PET-MAD (151 atoms): 1,930 s on 16 vCPUs (Intel Xeon).", "a search for a step's saddles with the learned potential PET-MAD, 2 runs (151 to 177 atoms): 3,161 to 4,341 s each on 16 vCPUs (AMD EPYC, Intel Xeon).", "a search for a fragment's poses among spectators with the learned potential PET-MAD (177 atoms): 2,017 s on 16 vCPUs (AMD EPYC).", "rev-vdW-DF2 search for a saddle and its ends in our DFT code, with the learned potential PET-MAD choosing the steps (177 atoms): 2,629 s on 16 vCPUs (AMD EPYC).", "r²SCAN+rVV10 single point on a slab in our DFT code, with a search for lower electronic states, 2 runs (146 to 177 atoms): 307 to 597 s each on 16 vCPUs (AMD EPYC, Intel Xeon).", "optB88-vdW single point on a slab in our DFT code, with a search for lower electronic states, 2 runs (146 to 177 atoms): 118 to 131 s each on 16 vCPUs (AMD EPYC).", "RPBE single point on a slab in our DFT code, with a search for lower electronic states, 2 runs (146 to 177 atoms): 187 to 243 s each on 16 vCPUs (Intel Xeon).", "rev-vdW-DF2 force constants of an adsorbate by finite differences in our DFT code, 6 runs (177 atoms): 1,696 to 4,937 s each on 16 vCPUs (AMD EPYC, Intel Xeon)."]}